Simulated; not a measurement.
{"formula": "MgZn3Se4", "space_group": "P-43m", "property": "a dopant's or impurity's charge states, levels and formation energy", "of": {"defect": "interstitial Co"}, "series": ["Guests between the atoms in MgZn3Se4 (P-43m)", "Co between the atoms in different crystals"], "results": {"r²SCAN": {"method": {"name": "r²SCAN supercell at one k-point, searched from several starting structures in PBEsol, corrected for its size, and set against HSE06's band edges, with the energies of the states that are stable or nearly so from a larger supercell of 96 atoms", "program": "VASP 6.6.1 for the supercells and the alignment of the band edges, and our DFT code for the host's permittivities, gap in HSE06 and competing phases, with our own scripts for the search, the relaxations and the size correction", "known_error": "As it's run here, against 10 measured levels of interstitials (all in Si or Ge), this method was 0.08 eV off on average, or 7% of the gap (18% at worst), where guessing mid-gap is 27% off. Any that it didn't find in the gap (2) count as at its edge. That passed our mark. The tests of the method as it's run here weren't blind: the calculation, and our rules for which values count, were refined after results on those cases had been seen, though nothing was fitted to them. Formation energies were checked only for 8 interstitial 3d metals in Si, and were 0.43 eV (16%) from measured ones on average, and mostly too low.", "formation_energies": "They are VASP's, all lowered by 0.05 eV, which is our DFT code's difference from it on single points at a charge of +1, each with its own elements. That is because VASP's PAW files here are lighter."}, "values": {"host_band_gap_in_HSE06_eV": 2.64, "stable_charges": [2, 1, 0], "transition_levels": [{"charges": "+2/+1", "above_valence_band_eV": 0.69, "below_conduction_band_eV": 1.95}, {"charges": "+1/0", "above_valence_band_eV": 2.54, "below_conduction_band_eV": 0.1}], "formation_energy_with_fermi_level_at_valence_band_top_eV": {"+3": 0.37, "+2": -0.35, "+1": 0.35, "0": 2.88, "-1": 5.96}, "formation_energy_with_fermi_level_in_mid_gap_eV": 1.67, "growth_for_these_energies": {"favours_the_defect": "most", "chemical_potentials_from_elements_at_0_K_eV": {"Co": 0.0}, "in_equilibrium_with": ["elemental Co"]}, "unpaired_electrons": {"+2": 3, "+1": 2, "0": 1}, "capture_of_a_carrier": {"charge_before": 2, "captures": "electron", "zero_phonon_line_eV": 1.95, "relaxation_energy_eV": 0.5, "mean_phonon_energy_meV": null, "huang_rhys_factor": null, "classical_barrier_to_nonradiative_capture_eV": null, "emission_peak_if_radiative_eV": 1.44, "emission_width_at_300_K_eV": null}, "further_charges_may_be_stable": true}, "bader_charges": {"method": "Bader's partition of r²SCAN's density in our DFT code, on VASP's structures and spins, in units of e. They are usually much smaller than formal charges.", "by_the_cell's_charge": {"+2": {"guest": 0.75, "nearest_neighbours": [{"element": "Zn", "count": 4, "mean_charge": 0.85, "in_the_perfect_crystal": 0.84}, {"element": "Se", "count": 4, "mean_charge": -1.01, "in_the_perfect_crystal": -1.04}]}, "+1": {"guest": 0.5, "nearest_neighbours": [{"element": "Mg", "count": 1, "mean_charge": 1.65, "in_the_perfect_crystal": 1.64}, {"element": "Zn", "count": 3, "mean_charge": 0.81, "in_the_perfect_crystal": 0.84}, {"element": "Se", "count": 6, "mean_charge": -1.02, "in_the_perfect_crystal": -1.04}]}, "0": {"guest": 0.23, "nearest_neighbours": [{"element": "Zn", "count": 3, "mean_charge": 0.75, "in_the_perfect_crystal": 0.84}, {"element": "Se", "count": 3, "mean_charge": -1.03, "in_the_perfect_crystal": -1.04}]}}}, "second_code": {"method": "Our DFT code repeated the stable states in r²SCAN as single points on VASP's structures and spins, with its own PAW files and its own energies of the elements. It then searched each for a lower electronic state, with the spin free and the atoms held. The structures, the band edges, any change in a larger supercell and any hydrogen-like estimate are taken from the first calculation, so those aren't checked.", "levels_above_valence_band": {"(+2/+1)": {"VASP_eV": 0.69, "dft_eV": 0.69, "difference_as_percent_of_the_gap": -0.2}, "(+1/0)": {"VASP_eV": 2.54, "dft_eV": 2.57, "difference_as_percent_of_the_gap": 1.4}}, "formation_energy_from_the_elements_in_mid_gap": {"VASP_eV": 1.72, "dft_eV": 1.67, "difference_as_percent": -2.9}, "search_by_charge": {"+2": "It found no state more than 0.05 eV lower.", "+1": "It found no state more than 0.05 eV lower.", "0": "It found no state more than 0.05 eV lower."}}}, "HSE06": {"method": {"name": "HSE06 supercell at one k-point, with the atoms relaxed from where r²SCAN left them after a search in PBEsol, and corrected for its size, with r²SCAN's changes of energy in a larger supercell of 96 atoms", "program": "Our DFT code, after the semilocal runs in VASP 6.6.1, with our own scripts for the search, the relaxations and the size correction", "known_error": "As it's run here, against 9 measured levels of interstitials (all in Si or Ge), this method was 0.13 eV off on average, or 12% of the gap (28% at worst), where guessing mid-gap is 26% off. Any that it didn't find in the gap (2) count as at its edge. That missed our pass mark, since it lacked over a fifth of the levels. It gave no value for 1 more. The tests of the method as it's run here weren't blind: the calculation, and our rules for which values count, were refined after results on those cases had been seen, though nothing was fitted to them."}, "values": {"host_band_gap_eV": 2.64, "stable_charges": [2, 1, 0], "further_charges_may_be_stable": true, "transition_levels": [{"charges": "+2/+1", "above_valence_band_eV": 0.76, "below_conduction_band_eV": 1.88}, {"charges": "+1/0", "above_valence_band_eV": null, "below_conduction_band_eV": null}], "capture_of_a_carrier": {"charge_before": 2, "captures": "electron", "zero_phonon_line_eV": 1.88, "relaxation_energy_eV": 0.56, "mean_phonon_energy_meV": null, "huang_rhys_factor": null, "classical_barrier_to_nonradiative_capture_eV": null, "emission_peak_if_radiative_eV": 1.32, "emission_width_at_300_K_eV": null}}}, "DD-RSH-CAM": {"method": {"name": "DD-RSH-CAM supercell at one k-point, with the atoms relaxed from where r²SCAN left them after a search in PBEsol, and also from where the other hybrid did, and corrected for its size, with r²SCAN's changes of energy in a larger supercell of 96 atoms", "program": "Our DFT code, after the semilocal runs in VASP 6.6.1, with our own scripts for the search, the relaxations and the size correction", "known_error": "As it's run here, against 9 measured levels of interstitials (all in Si or Ge), this method was 0.23 eV off on average, or 20% of the gap (54% at worst), and mostly too high, where guessing mid-gap is 26% off. Any that it didn't find in the gap (2) count as at its edge. That missed our pass mark, since it lacked over a fifth of the levels. It gave no value for 1 more. The tests of the method as it's run here weren't blind: the calculation, and our rules for which values count, were refined after results on those cases had been seen, though nothing was fitted to them."}, "values": {"host_band_gap_eV": 3.37, "stable_charges": [2, 1, 0], "further_charges_may_be_stable": true, "transition_levels": [{"charges": "+2/+1", "above_valence_band_eV": 2.0, "below_conduction_band_eV": 1.37}, {"charges": "+1/0", "above_valence_band_eV": null, "below_conduction_band_eV": null}], "capture_of_a_carrier": {"charge_before": 1, "captures": "hole", "zero_phonon_line_eV": 2.0, "relaxation_energy_eV": 0.63, "mean_phonon_energy_meV": null, "huang_rhys_factor": null, "classical_barrier_to_nonradiative_capture_eV": null, "emission_peak_if_radiative_eV": 1.37, "emission_width_at_300_K_eV": null}}}}, "agreement": "The functionals r²SCAN, HSE06 and DD-RSH-CAM agree that this defect can turn positive (a donor level), and that it is stable at a charge of +2, +1 and 0. A level counts here however deep it is, and needn't dope the crystal. Further charges may be stable in each. The one level that can be compared is (+2/+1): r²SCAN, HSE06 and DD-RSH-CAM put it 26%, 29% and 59% of the way up their gaps, and differ by 33% of the gap. Levels that aren't settled in HSE06 and DD-RSH-CAM are left out of this comparison, and may differ more. These results aren't independent: the hybrids start from r²SCAN's structures and spins, or from each other's, and try no other charge, and r²SCAN takes HSE06's band edges.", "formation_energy_from_the_elements_in_mid_gap": {"about": "The guest comes from its element at 0 K, and any atom that it replaces returns to its own, so no compound limits their chemical potentials. The Fermi level is in the middle of HSE06's gap, and each method has its own lowest charge there. The elements have r²SCAN's structures and magnetic orders in each method, but for weak moments and moves worth under 0.05 eV, and any change that r²SCAN found in a larger supercell is added in each. Unless it's noted otherwise, the r²SCAN and rev-vdW-DF2 values are VASP's, shifted by our DFT code's difference from it on single points in r²SCAN. The HSE06 value comes from the same code and supercells as its levels, with no dispersion forces. The rev-vdW-DF2 value comes from single points in VASP on r²SCAN's structures and spins, at each charge within 0.5 eV of the lowest in r²SCAN. HSE06's and rev-vdW-DF2's formation energies haven't been checked against measurements.", "r²SCAN": {"program": "VASP, shifted towards our DFT code", "charge": 1, "energy_eV": 1.67}, "HSE06": {"no_value": "It isn't settled in this method."}, "rev-vdW-DF2": {"program": "VASP, shifted towards our DFT code", "charge": 1, "energy_eV": 2.18}, "agreement": {"on_the_sign": "they agree", "spread_eV": 0.51, "spread_as_percent_of_the_mean_size": 26}}, "explaining_quantities": {"about": "These are for the first supercell, and the charges that came out stable, except those whose energy is only an estimate. Each functional relaxes from the last one's structure, and stops once it's predicted to gain under 8 meV more (16 in r²SCAN, after its first step), so distances may be a few hundredths of an Å off its own minimum, or still the last one's. One k-point can split bonds that should be equal, by as much as 6% for a soft centre in a narrow gap, and so a splitting of that size doesn't show a real distortion. A guest's move off its site may be false too. Orbitals are Kohn–Sham ones at the supercell's one k-point, which misses the band edges, and count from that functional's own valence-band top with no correction for the cell's charge, so they aren't transition levels. The nearest atoms needn't all be bonded.", "host_band_edges_on_r²SCAN's_structure_with_the_mean_potentials_aligned": {"r²SCAN": {"valence_band_top_eV": 0.0, "conduction_band_bottom_eV": 2.12}, "HSE06": {"valence_band_top_eV": -0.35, "conduction_band_bottom_eV": 2.29}}, "host_static_permittivity_in_r²SCAN_principal_values": [8.8, 8.8, 8.8], "r²SCAN": {"moments_and_shares": "within VASP's atomic spheres", "by_charge": {"+2": {"nearest_atoms_Å": {"Se": [2.46, 2.46, 2.46, 2.46], "Zn": [2.98, 2.99, 2.99, 3.0], "Mg": [3.03, 3.04]}, "largest_move_of_a_host_atom_Å": 0.21, "the_cell's_moment_μB": 3, "moment_on_the_guest_μB": 2.37, "highest_filled_orbital": {"eV": -0.36, "percent_on_the_guest": 48}, "lowest_empty_orbital": {"eV": 1.2, "percent_on_the_guest": 83}}, "+1": {"nearest_atoms_Å": {"Zn": [2.59, 2.59, 2.59], "Se": [2.7, 2.72, 2.72, 2.94, 2.94, 2.96], "Mg": [2.81]}, "largest_move_of_a_host_atom_Å": 0.17, "the_cell's_moment_μB": 2, "moment_on_the_guest_μB": 1.88, "highest_filled_orbital": {"eV": 0.53, "percent_on_the_guest": 87}, "lowest_empty_orbital": {"eV": 3.1, "percent_on_the_guest": 76}}, "0": {"nearest_atoms_Å": {"Se": [2.33, 2.34, 2.58], "Zn": [2.36, 2.55, 2.59]}, "largest_move_of_a_host_atom_Å": 0.18, "the_cell's_moment_μB": 1, "moment_on_the_guest_μB": 1.22, "highest_filled_orbital": {"eV": 1.97, "percent_on_the_guest": 70}, "lowest_empty_orbital": {"eV": 3.04, "percent_on_the_guest": 78}}}}, "HSE06": {"moments_and_shares": "Hirshfeld's and Voronoi's, in our DFT code", "by_charge": {"+2": {"nearest_atoms_Å": {"Se": [2.46, 2.46, 2.46, 2.47], "Zn": [3.0, 3.0, 3.01, 3.01], "Mg": [3.04, 3.04]}, "largest_move_of_a_host_atom_Å": 0.2, "the_cell's_moment_μB": 3, "moment_on_the_guest_μB": 2.54, "highest_filled_orbital": {"eV": -0.51, "percent_on_the_guest": 1}, "lowest_empty_orbital": {"eV": 2.39, "percent_on_the_guest": 70}}, "+1": {"nearest_atoms_Å": {"Zn": [2.61, 2.61, 2.61], "Se": [2.7, 2.72, 2.72, 2.91, 2.92, 2.93], "Mg": [2.81]}, "largest_move_of_a_host_atom_Å": 0.18, "the_cell's_moment_μB": 2, "moment_on_the_guest_μB": 1.89, "highest_filled_orbital": {"eV": 0.02, "percent_on_the_guest": 69}, "lowest_empty_orbital": {"eV": 3.77, "percent_on_the_guest": 20}}}}, "DD-RSH-CAM": {"moments_and_shares": "Hirshfeld's and Voronoi's, in our DFT code", "by_charge": {"+2": {"nearest_atoms_Å": {"Se": [2.49, 2.49, 2.49, 2.49], "Zn": [3.01, 3.01, 3.01, 3.02], "Mg": [3.05, 3.05]}, "largest_move_of_a_host_atom_Å": 0.21, "the_cell's_moment_μB": 3, "moment_on_the_guest_μB": 2.78, "highest_filled_orbital": {"eV": -0.52, "percent_on_the_guest": 0}, "lowest_empty_orbital": {"eV": 4.21, "percent_on_the_guest": 40}}, "+1": {"nearest_atoms_Å": {"Zn": [2.63, 2.63, 2.64], "Se": [2.71, 2.73, 2.73, 2.89, 2.9, 2.91], "Mg": [2.81]}, "largest_move_of_a_host_atom_Å": 0.2, "the_cell's_moment_μB": 2, "moment_on_the_guest_μB": 1.95, "highest_filled_orbital": {"eV": -0.31, "percent_on_the_guest": 42}, "lowest_empty_orbital": {"eV": 4.49, "percent_on_the_guest": 20}}}}}, "structure": {"host": {"relaxed_in": "r²SCAN", "relaxed_by": "our DFT code", "cell": {"a": 5.738}, "sites": [["Mg", "1a", 0, 0, 0], ["Zn", "3c", 0, 0.5, 0.5], ["Se", "4e", 0.2562, 0.2562, 0.2562]], "starting_structure": "an ordered model of a disordered alloy, made by putting other elements into a structure from the Materials Project or the Crystallography Open Database and relaxing it with the learned potential PET-OMat"}, "defect_in_r²SCAN": {"supercell_vectors_Å": [[-5.738, -5.738, 5.738], [-5.738, 5.738, 5.738], [-5.738, 0.0, -11.475]], "the_16_nearest_atoms_from_the_guest_by_charge_Å": {"+2": [["Se", 1.39, 1.43, -1.44], ["Se", -1.39, -1.45, -1.43], ["Se", -1.39, 1.42, 1.45], ["Se", 1.39, -1.44, 1.44], ["Zn", 0.0, 2.98, 0.01], ["Zn", -0.01, 0.0, -2.99], ["Zn", 0.0, -2.99, 0.0], ["Zn", 0.02, 0.0, 3.0], ["Mg", 3.03, -0.01, 0.0], ["Mg", -3.04, -0.01, 0.01], ["Se", -1.42, 4.26, -1.47], ["Se", 1.42, 4.26, 1.49], ["Se", -1.42, 1.48, -4.27], ["Se", 1.42, 1.48, 4.28], ["Se", 1.4, -1.49, -4.29], ["Se", -1.39, -1.49, 4.31]], "+1": [["Zn", 1.63, 1.41, 1.43], ["Zn", -1.42, -1.64, 1.41], ["Zn", -1.43, 1.41, -1.64], ["Se", 0.06, 2.7, -0.07], ["Se", -2.72, -0.09, -0.08], ["Se", 0.07, -0.09, 2.72], ["Mg", 1.61, -1.64, -1.62], ["Se", 2.93, -0.09, -0.06], ["Se", 0.06, -0.09, -2.94], ["Se", 0.06, -2.96, -0.07], ["Zn", -1.34, 4.19, 1.33], ["Zn", -1.34, 1.31, 4.21], ["Zn", -4.22, 1.31, 1.33], ["Se", -2.69, 2.67, 2.68], ["Mg", 1.52, 4.21, -1.53], ["Mg", -4.22, -1.57, -1.54]], "0": [["Se", 0.99, 2.02, -0.6], ["Se", -2.03, -1.02, -0.58], ["Zn", -0.51, 0.49, -2.25], ["Zn", 2.41, 0.43, 0.73], ["Se", 0.89, -0.94, 2.23], ["Zn", -0.45, -2.44, 0.74], ["Se", -1.88, 1.86, 2.14], ["Zn", -0.48, 3.4, 0.78], ["Zn", -3.42, 0.46, 0.78], ["Zn", -0.51, 0.49, 3.67], ["Se", 0.93, -0.95, -3.64], ["Mg", 2.38, -2.39, -2.13], ["Se", 3.88, -0.96, -0.65], ["Se", 0.94, -3.89, -0.66], ["Se", -1.91, 1.88, -3.63], ["Mg", 2.45, 3.35, -2.18]]}}}, "notes": {"on all the methods": ["Charges from +4 to −3 were calculated, in a supercell of 48 atoms whose images lie 9.9 Å apart. There, at one mean-value k-point, away from Γ, VASP relaxed 146 defect structures with PBEsol, and then, with r²SCAN, the best at each charge that the defect held. A relaxation stops, often at its first step in the second functional, once it is predicted to gain under 4 meV more in the first or 8 meV in the second (16 after its first step), and that gain is counted. One that runs out of steps may have up to 50 meV left. The size correction (after Kumagai and Oba) uses a static permittivity of 8.8. Of the structures in PBEsol, 72 began from random places, at charges of +2, +1 and 0. An earlier best structure at each such charge was also relaxed further in PBEsol, towards a tolerance of 0.2 meV. Where PBEsol left other forms near the best there, the lowest few were relaxed in r²SCAN too. Last, 15 in PBEsol began from the best structure of a nearby charge, which led to a lower state at a charge of −1. That stage, with its finds carried to nearby charges, lowered the first supercell's own state by 0.12 eV at −1. Since the first supercell's size can decide between close structures, three more of them, at charges of +2 and 0, were relaxed in r²SCAN in a larger one too. No clearly lower state came of that.", "Only its likeliest places and some random ones were calculated, so a lower one may have been missed.", "A guest that takes a host atom's site, and leaves that atom between the others, can count as this defect too, but the search often misses such forms. The values aren't compared with those of the two as separate defects, which may cost less.", "Only the nearest neighbours are listed, so longer bonds may be left out.", "Every value leaves out spin–orbit coupling, which in r²SCAN narrows the host's gap by 0.12 eV (6%).", "The host was relaxed with its symmetry kept. On a coarser k-mesh that both codes took, VASP's gap with the supercell's PAW files differs from our DFT code's in HSE06 by −0.017 eV (−0.7%), and in DD-RSH-CAM by −0.040 eV (−1.2%).", "DD-RSH-CAM's share of exact exchange comes from the electronic permittivity in r²SCAN, and wasn't made self-consistent. Fitted to the screening in the random-phase approximation on r²SCAN's bands, its inverse range is 1.21 Å⁻¹.", "The search can still miss a lower structure. In 91 settled defects of a random sample, twelve further random starting structures at each charge that they held lowered the least energy at some Fermi level by over 0.1 eV in 11, in r²SCAN's first supercell. The median of those falls was 0.4 eV (17% of the gap), and the largest 1.9 eV. Counting unstable charges too, 27 of 424 states fell by over 0.1 eV. This record's search had one more round than was tested there, and how often that still misses a structure wasn't measured.", "At a charge of −1, the search's last stage replaced its earlier state, for a gain of under 0.5 eV. That earlier state could still be the lower in a larger supercell or a hybrid.", "To scale any error here, 0.1 eV is 3.8% of this crystal's gap in HSE06. The tests and other runs of ours that the methods' notes cite mostly used earlier builds of the programs."], "on r²SCAN": ["At a charge of −1, HSE06's search found another spin lower, by up to 0.51 eV. That may not have been run or counted in r²SCAN, so its energy there may be too high, and a level wrong or missing.", "Aligned by the mean electrostatic potential, HSE06's valence-band top lies 0.35 eV below r²SCAN's, and its conduction-band bottom 0.17 eV above r²SCAN's, whose gap is 2.12 eV with the supercell's settings. Unless it is said below, a deep level stays put while those edges move, so its depth changes by that edge's shift.", "With r²SCAN, VASP also relaxed the states that are stable or nearly so in a larger supercell, of 96 atoms whose images lie 14.1 Å apart, and corrected them likewise. That changed their energies by −0.02 eV at +2, −0.01 eV at +1 and −0.04 eV at 0. The results include those changes, while the structures and the relaxation that follows a capture are the first cell's. Any other charge takes the change of the nearest one that was repeated. Counting from the valence-band top, the first cell alone gave (+2/+1) at 0.68 eV; (+1/0) at 2.56 eV.", "No negative state was found to be stable in the gap (though the crossing (0/−1) lies only 0.44 eV inside the conduction band).", "At a charge of +2, with three unpaired electrons and 87% of the atoms' spin on one Co, it has 4 Se at 2.46 Å and 4 Zn at 2.99 Å. At a charge of +1, with two unpaired electrons and 95% of the atoms' spin on one Co, it has 3 Zn at 2.59 Å, 6 Se at 2.70 to 2.96 Å and 1 Mg at 2.81 Å. At a charge of 0, with one unpaired electron and 89% of the atoms' spin on one Co, it has 3 Se at 2.33 to 2.58 Å and 3 Zn at 2.36 to 2.59 Å.", "At a charge of −1 it or the atoms near it can rearrange, but the best such structure that was found misses being stable by 0.44 eV where it comes nearest: it has 3 Se at 2.32 to 2.50 Å, 3 Zn at 2.38 to 2.43 Å and 1 Mg at 2.72 Å, and one Zn atom has moved 1.5 Å towards it.", "At a charge of +2 the defect can capture an electron from the conduction-band bottom, which frees 1.95 eV. The atoms then rearrange, by 19.8 amu^½ Å in mass-weighted distance, and give 0.50 eV to phonons, so the emission peaks at 1.44 eV. Of that relaxation, 0.07 eV is the correction for the cell's size, mostly for the ions' polarisation beyond it. The motion and its forces are only those within the cell. An atom moves by 1.5 Å or more, even to the nearest copy of the final structure. Any error in HSE06's gap passes into these energies. So this capture's relaxation probably includes a step from one well to another, which one pair of parabolas doesn't describe, and no phonon energy, Huang–Rhys factor, barrier or width is given. This isn't the light of a transition within Co's own d or f shells, which wasn't calculated. In our tests of an earlier version of this method in GaN, emission peaks were 0.15 to 0.9 eV too low, or 4 to 26% of its gap.", "Where Co has a partly filled d or f shell, its levels are less sure, since r²SCAN misplaces such a shell.", "With the Fermi level at the valence-band top, the formation energy is 1.65 eV at a charge of +4, 9.28 eV at −2 and 13.71 eV at −3. By these runs those charges are never stable, and in a larger cell the defect may not keep them.", "With the Fermi level less than 0.17 eV above the valence-band top its energy is below zero, so it would form until it had pushed the Fermi level back.", "The size correction reaches 2.0 eV in the first supercell, so the energy at a charge of +3 is less sure. HSE06 often makes so wide a gap too narrow, by a few tenths of an eV or, in the widest, by over 2 eV, so levels may lie further from one edge or both than is given, and one just inside the true gap may be missed. The edges' error also passes into the formation energies of charged states, and of those with a shallow or localised carrier.", "The chemical potentials rest on energies at 0 K in r²SCAN, by our DFT code, of the elements, the host and any competing phases, each relaxed within its symmetry and searched for lower magnetic states in small cells. Those phases were picked from lists of known and predicted crystals by earlier calculations and learned potentials' estimates, so one may have been missed. Unmeasured cells that seem to be only the host with a little of the guest weren't counted."], "on HSE06": ["Our DFT code then relaxed the perfect cell and nine of the defect's structures in HSE06, on the same lattice. The perfect cell's atoms hardly moved. The valence-band top and the gap of 2.64 eV are HSE06's by our DFT code for the crystal's own cell, whose atoms were relaxed likewise, but on a k-mesh and with its symmetry kept. That hardly changed the gap.", "At each structure's end our DFT code searched for a lower electronic state, with the net spin free. The atoms were held in that search, so it can miss a state that is lower only once they have moved. At a charge of −1 the state that counts is that search's, with two unpaired electrons, and lies 0.51 eV below the state with no net spin from which the search began, which is part of its gain on relaxing.", "With r²SCAN, VASP also relaxed the states that are stable or nearly so in a larger supercell, of 96 atoms whose images lie 14.1 Å apart, and corrected them likewise. That changed their energies by −0.02 eV at +2, −0.01 eV at +1 and −0.04 eV at 0. HSE06 wasn't run in that cell, and its energies at those charges are given the same changes. Any other charge takes the change of the nearest one that was repeated.", "As the Fermi level rises through the gap, the defect's charge goes from +2 to +1, then 0. (+2/+1) lies 0.76 eV above the valence-band top and 1.88 eV below the conduction-band bottom. (+1/0) isn't settled: at a charge of 0, a further electron may well be held like the one before it, but this method can't show by how much. It isn't known whether the defect can turn negative.", "Counting from the valence-band top, the study from r²SCAN's energies, in the same gap, has (+2/+1) at 0.69 eV; (+1/0) at 2.54 eV.", "At a charge of +2, with three unpaired electrons and 85% of the atoms' spin on one Co, it has 4 Se at 2.46 Å and 1 Zn at 3.00 Å. At a charge of +1, with two unpaired electrons and 94% of the atoms' spin on one Co, it has 3 Zn at 2.61 Å, 6 Se at 2.70 to 2.93 Å and 1 Mg at 2.81 Å.", "In HSE06 some of the charge is in a band at a charge of +4, so that state is left out.", "The defect's own relaxation in HSE06 gained 0.02 eV at +3, 0.01 eV at +2, 0.01 eV at +1, 0.02 eV at 0, 0.53 eV at −1, 0.03 eV at −2 and 0.02 eV at −3.", "At a charge of +2 the defect can capture an electron from the conduction-band bottom, which frees 1.88 eV. The atoms then rearrange, by 19.8 amu^½ Å in mass-weighted distance, and give 0.56 eV to phonons, so the emission peaks at 1.32 eV. Of that relaxation, 0.08 eV is the correction for the cell's size, mostly for the ions' polarisation beyond it. The motion and its forces are only those within the cell. An atom moves by 1.5 Å or more, even to the nearest copy of the final structure. Any error in HSE06's gap passes into these energies. So this capture's relaxation probably includes a step from one well to another, which one pair of parabolas doesn't describe, and no phonon energy, Huang–Rhys factor, barrier or width is given. This isn't the light of a transition within Co's own d or f shells, which wasn't calculated. This hybrid's light, as it's calculated here, wasn't checked against measurement.", "Where Co has a partly filled d or f shell, its levels are less sure, since its starting structures and spins come from semilocal functionals, and a hybrid too can misplace such a shell.", "These further numbers aren't settled. By HSE06's own states, at +4, +3, +2, +1, 0, −1, −2 and −3, (+1/0) lies 0.37 eV inside the conduction band.", "HSE06 often makes so wide a gap too narrow, by a few tenths of an eV or, in the widest, by over 2 eV, so levels may lie further from one edge or both than is given, and one just inside the true gap may be missed."], "on DD-RSH-CAM": ["Our DFT code then relaxed the perfect cell and ten of the defect's structures in DD-RSH-CAM, on the same lattice. The perfect cell's atoms moved by up to 0.02 Å, which gained 0.03 eV, and the defect's structures were given the same moves beforehand. The valence-band top and the gap of 3.37 eV are DD-RSH-CAM's by our DFT code for the crystal's own cell, whose atoms were relaxed likewise, but on a k-mesh and with its symmetry kept. That widened the gap by 0.01 eV. DD-RSH-CAM's share of exact exchange falls from 100% at short range to 17% at long range, which is the inverse of the crystal's electronic permittivity, and is half way between at 0.4 Å.", "At each structure's end our DFT code searched for a lower electronic state, with the net spin free. The atoms were held in that search, so it can miss a state that is lower only once they have moved. At a charge of −1 the state that counts is that search's, with two unpaired electrons, and lies 1.85 eV below the state with no net spin from which the search began, which is part of its gain on relaxing. At a charge of −3 the state that counts is that search's, with two unpaired electrons, and lies 3.36 eV below the state with no net spin from which the search began, which is part of its gain on relaxing.", "At a charge of 0 the defect was also relaxed from the structure and spin that it has in HSE06, which gave no clearly lower state that it holds tightly.", "With r²SCAN, VASP also relaxed the states that are stable or nearly so in a larger supercell, of 96 atoms whose images lie 14.1 Å apart, and corrected them likewise. That changed their energies by −0.02 eV at +2, −0.01 eV at +1 and −0.04 eV at 0. DD-RSH-CAM wasn't run in that cell, and its energies at those charges are given the same changes. Any other charge takes the change of the nearest one that was repeated.", "As the Fermi level rises through the gap, the defect's charge goes from +2 to +1, then 0. (+2/+1) lies 2.00 eV above the valence-band top and 1.37 eV below the conduction-band bottom. (+1/0) isn't settled: at a charge of 0, a further electron may well be held like the one before it, but this method can't show by how much. It isn't known whether the defect can turn negative.", "Counting from the valence-band top, the study from r²SCAN's energies, in HSE06's gap of 2.6 eV, has (+2/+1) at 0.69 eV; (+1/0) at 2.54 eV. That puts (+2/+1) 1.95 eV and (+1/0) 0.10 eV below HSE06's conduction-band bottom.", "At a charge of +2, with three unpaired electrons and 93% of the atoms' spin on one Co, it has 4 Se at 2.49 Å and 4 Zn at 3.01 Å. At a charge of +1, with two unpaired electrons and 96% of the atoms' spin on one Co, it has 3 Zn at 2.63 Å, 6 Se at 2.71 to 2.91 Å and 1 Mg at 2.81 Å.", "In DD-RSH-CAM some of the charge is in a band at a charge of +4 and +3, so those are left out.", "The defect's own relaxation in DD-RSH-CAM gained 0.04 eV at +2, 0.03 eV at +1, 0.29 eV at 0, 2.17 eV at −1, 0.38 eV at −2 and 3.58 eV at −3.", "At a charge of +1 the defect can capture a hole from the valence-band top, which frees 2.00 eV. The atoms then rearrange, by 19.9 amu^½ Å in mass-weighted distance, and give 0.63 eV to phonons, so the emission peaks at 1.37 eV. Of that relaxation, 0.16 eV is the correction for the cell's size, mostly for the ions' polarisation beyond it. The motion and its forces are only those within the cell. An atom moves by 1.5 Å or more, even to the nearest copy of the final structure. Any error in DD-RSH-CAM's gap passes into these energies. So this capture's relaxation probably includes a step from one well to another, which one pair of parabolas doesn't describe, and no phonon energy, Huang–Rhys factor, barrier or width is given. This isn't the light of a transition within Co's own d or f shells, which wasn't calculated. This hybrid's light, as it's calculated here, wasn't checked against measurement.", "Where Co has a partly filled d or f shell, its levels are less sure, since its starting structures and spins come from semilocal functionals, and a hybrid too can misplace such a shell.", "These further numbers aren't settled. By DD-RSH-CAM's own states, at +4, +3, +2, +1, 0, −1, −2 and −3, (+1/0) lies 0.61 eV inside the conduction band."]}, "run_times": ["HSE06 single point, with a search for lower states, in our DFT code, 2 runs (48 to 49 atoms): 208 to 973 s each on 8 vCPUs (AMD EPYC, Intel Xeon).", "HSE06 relaxation, with a search for lower states, in our DFT code, 11 runs (48 to 49 atoms): 92 to 2,489 s each on 8 vCPUs (AMD EPYC, Intel Xeon).", "HSE06 band edges of the host in our DFT code, 2 runs (8 atoms): 11 s each on 16 vCPUs (AMD EPYC).", "HSE06 relaxation of the host's own cell in our DFT code (8 atoms): 14 s on 8 vCPUs (AMD EPYC).", "DD-RSH-CAM single point, with a search for lower states, in our DFT code, 2 runs (48 to 49 atoms): 664 to 3,220 s each on 8 vCPUs (Intel Xeon).", "DD-RSH-CAM relaxation, with a search for lower states, in our DFT code, 13 runs (48 to 49 atoms): 188 to 8,283 s each on 8 vCPUs (AMD EPYC, Intel Xeon).", "DD-RSH-CAM band edges of the host in our DFT code, 2 runs (8 atoms): 29 to 48 s each on 16 vCPUs (Intel Xeon).", "DD-RSH-CAM relaxation of the host's own cell in our DFT code (8 atoms): 32 s on 8 vCPUs (Intel Xeon).", "HSE06 single point of a reference in our DFT code (2 atoms): 239 s on 8 vCPUs (AMD EPYC).", "r²SCAN single point, with a search for lower states, in our DFT code, 4 runs (48 to 49 atoms): 102 to 153 s each on 8 vCPUs (Intel Xeon).", "r²SCAN single point of a reference in our DFT code (2 atoms): 28 s on 8 vCPUs (AMD EPYC)."]}